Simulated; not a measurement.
{"material": "amorphous Hf₂La₂O₇ on GaAs", "family": "amorphous insulators on silicon, germanium and other cubic channels", "design": {"channel": "GaAs", "host": "Hf", "guest": "La", "share": 0.5, "nitrogen": 0}, "what": "one cell of amorphous Hf₂La₂O₇", "formula": "Hf18La18O63", "method": "Quenched from the melt with the learned potential PET-MAD, which also gave the vibrations, and relaxed with its cell in r²SCAN (our DFT code). The gap with vibrations is from one snapshot, so its difference from the gap at rest is noisy. A gap is at Γ. It passes over one filled level for every 20 anions, and up to as many empty ones that are spread over fewer than ten atoms. The optical permittivity is from r²SCAN in VASP.", "check_against_measurements": {"summary": "This method failed its check, against internal photoemission from one group on 12 channels and photoemission from seven groups on silicon. Between channels, a change in the insulator's conduction edge over the channel's valence edge was 0.68 eV off (root mean square), where 0.5 was allowed and predicting no change gives 0.70. A change of insulator was 0.69 eV off for electrons, against 0.64, and 0.87 for holes, against 0.92. Without silica, both were about twice as far off as predicting no change. Against internal photoemission, the conduction edges of insulators other than silica lay 0.5 eV too low on silicon, on average, and 0.5 eV too high on germanium. Barriers for holes were 0.7 eV too high on average, and Al₂O₃'s and HfO₂'s on silicon 0.9 to 2.3 eV too high. Nine of the alloy channels weren't compared, SiGe among them. The channel's gap, which the barrier for electrons subtracts, is unchecked, as are the density, the permittivity and the bonds.", "properties": {}}, "caveats": ["By our own rule, a cell is partly crystallised if its cations' strongest Bragg peak is over half a perfect crystal's. Glassy ones have 0.15 to 0.4 of it, and some lie between.", "The hybrid's gaps of these glasses can miss those of real films by about 2 eV either way. Silica's is 9.9 eV against a measured 8.9 (Afanas'ev and Stesmans, 2000)."], "quench_ps": 14.4, "partly_crystallised": false, "density_g_cm3": 7.524, "optical_permittivity_zz": 4.188, "gap_ev": {"r2scan": 4.224, "hse06": 5.318, "dielectric_dependent_pbe0": 5.963, "dielectric_dependent_pbe0_with_vibrations": 5.901}, "cations": {"Hf": {"anions_around": 5.944, "median_bond_angstrom": 2.09}, "La": {"anions_around": 6.944, "median_bond_angstrom": 2.479}}, "largest_force_left_ev_angstrom": 0.029, "structure_from_learned_potential": {"lattice_angstrom": [[11.504, 0.0, 0.0], [0.0, 11.504, 0.0], [0.0, 0.0, 11.504]], "sites_fractional": [["Hf", 0.8514, 0.0319, 0.4571], ["O", 0.5623, 0.9127, 0.5816], ["O", 0.9967, 0.9769, 0.8663], ["La", 0.0258, 0.5944, 0.6529], ["Hf", 0.3334, 0.106, 0.4753], ["La", 0.7271, 0.8831, 0.6985], ["La", 0.0302, 0.8452, 0.253], ["Hf", 0.3531, 0.1269, 0.2181], ["O", 0.4987, 0.7809, 0.3901], ["O", 0.4312, 0.8973, 0.774], ["O", 0.9331, 0.5517, 0.8754], ["La", 0.6357, 0.2619, 0.7511], ["O", 0.7423, 0.0821, 0.7581], ["O", 0.2894, 0.9771, 0.5887], ["O", 0.6654, 0.4895, 0.7564], ["La", 0.7092, 0.5115, 0.5529], ["La", 0.9309, 0.1767, 0.1854], ["O", 0.045, 0.76, 0.0276], ["Hf", 0.5611, 0.5365, 0.0755], ["La", 0.0868, 0.9651, 0.6822], ["O", 0.2055, 0.1242, 0.3447], ["O", 0.9009, 0.9355, 0.5918], ["O", 0.2822, 0.9833, 0.1492], ["O", 0.2235, 0.4171, 0.3843], ["La", 0.3777, 0.8156, 0.2091], ["Hf", 0.1945, 0.6181, 0.3719], ["O", 0.0137, 0.9831, 0.1034], ["O", 0.5114, 0.1269, 0.1433], ["La", 0.6271, 0.2633, 0.3177], ["Hf", 0.7698, 0.6183, 0.8315], ["Hf", 0.1201, 0.2683, 0.4121], ["O", 0.3282, 0.6085, 0.2473], ["O", 0.2053, 0.7896, 0.3321], ["O", 0.06, 0.3122, 0.254], ["Hf", 0.6407, 0.0199, 0.0896], ["Hf", 0.7273, 0.7533, 0.2727], ["O", 0.8235, 0.3039, 0.3182], ["Hf", 0.8814, 0.1202, 0.8608], ["O", 0.5561, 0.4014, 0.4566], ["O", 0.8313, 0.6375, 0.6639], ["Hf", 0.9422, 0.2822, 0.6195], ["O", 0.2283, 0.2349, 0.5482], ["O", 0.6314, 0.9212, 0.2295], ["O", 0.8891, 0.6839, 0.2729], ["O", 0.0846, 0.5637, 0.2258], ["La", 0.3965, 0.3087, 0.9426], ["La", 0.9258, 0.477, 0.3346], ["O", 0.5254, 0.6014, 0.5915], ["O", 0.6877, 0.0896, 0.4324], ["O", 0.5775, 0.673, 0.1817], ["O", 0.9247, 0.0057, 0.3104], ["O", 0.8124, 0.8047, 0.1164], ["La", 0.1658, 0.0557, 0.9952], ["O", 0.4819, 0.1545, 0.8449], ["O", 0.146, 0.4611, 0.9669], ["La", 0.9247, 0.6083, 0.0818], ["Hf", 0.7375, 0.3482, 0.0375], ["O", 0.5897, 0.3563, 0.9452], ["O", 0.2725, 0.2207, 0.0929], ["O", 0.8168, 0.2887, 0.8775], ["O", 0.7779, 0.3188, 0.6094], ["O", 0.0447, 0.625, 0.4626], ["O", 0.8313, 0.7821, 0.8647], ["O", 0.7275, 0.5479, 0.9961], ["O", 0.0146, 0.2077, 0.9672], ["O", 0.9763, 0.163, 0.4845], ["La", 0.4968, 0.5796, 0.3626], ["O", 0.4457, 0.1642, 0.6016], ["Hf", 0.3898, 0.058, 0.7355], ["Hf", 0.5842, 0.9398, 0.4127], ["O", 0.331, 0.7806, 0.9996], ["Hf", 0.5003, 0.56, 0.7597], ["O", 0.6502, 0.4186, 0.1756], ["Hf", 0.4752, 0.7883, 0.8994], ["O", 0.4075, 0.2325, 0.3578], ["O", 0.7028, 0.6074, 0.3752], ["O", 0.4181, 0.4367, 0.0974], ["La", 0.2247, 0.4262, 0.1679], ["O", 0.2358, 0.0736, 0.8059], ["O", 0.4238, 0.4046, 0.7473], ["La", 0.3926, 0.78, 0.5891], ["O", 0.313, 0.605, 0.499], ["O", 0.9802, 0.1464, 0.7201], ["O", 0.7489, 0.8629, 0.4135], ["O", 0.4889, 0.6062, 0.935], ["O", 0.6161, 0.7225, 0.7938], ["O", 0.0107, 0.3903, 0.4995], ["O", 0.3646, 0.6773, 0.7676], ["Hf", 0.9086, 0.8785, 0.9906], ["O", 0.7319, 0.1921, 0.1167], ["O", 0.907, 0.3988, 0.0712], ["Hf", 0.0014, 0.381, 0.9109], ["O", 0.1194, 0.7578, 0.7354], ["O", 0.0213, 0.3892, 0.7366], ["La", 0.195, 0.6757, 0.9024], ["O", 0.4231, 0.0036, 0.3558], ["O", 0.5574, 0.9069, 0.993], ["La", 0.3678, 0.3845, 0.5405], ["O", 0.7958, 0.0189, 0.9886]]}, "structure_after_r2scan": {"lattice_angstrom": [[10.984, -0.337, 0.028], [-0.337, 11.3, 0.796], [0.028, 0.796, 12.019]], "sites_fractional": [["Hf", 0.8658, 0.0853, 0.4559], ["O", 0.5884, 0.8191, 0.5773], ["O", 0.9932, 0.9867, 0.8568], ["La", 0.0017, 0.622, 0.6158], ["Hf", 0.3779, 0.1051, 0.4864], ["La", 0.7218, 0.8877, 0.7069], ["La", 0.9814, 0.8341, 0.2941], ["Hf", 0.346, 0.1251, 0.219], ["O", 0.514, 0.7202, 0.3765], ["O", 0.5161, 0.9199, 0.7905], ["O", 0.9453, 0.5666, 0.8489], ["La", 0.6422, 0.307, 0.6687], ["O", 0.8149, 0.1877, 0.6853], ["O", 0.3085, 0.9873, 0.6295], ["O", 0.6415, 0.5034, 0.7517], ["La", 0.6495, 0.6185, 0.5472], ["La", 0.9874, 0.1702, 0.1503], ["O", 0.0329, 0.7733, 0.0065], ["Hf", 0.5664, 0.505, 0.0779], ["La", 0.0934, 0.0193, 0.6665], ["O", 0.2358, 0.121, 0.3642], ["O", 0.8935, 0.9661, 0.5934], ["O", 0.2808, 0.9759, 0.17], ["O", 0.2652, 0.4199, 0.388], ["La", 0.3808, 0.7982, 0.2156], ["Hf", 0.1611, 0.5932, 0.3667], ["O", 0.0002, 0.9728, 0.1028], ["O", 0.5062, 0.1195, 0.1264], ["La", 0.6515, 0.2109, 0.279], ["Hf", 0.7668, 0.6184, 0.8259], ["Hf", 0.1514, 0.2682, 0.4134], ["O", 0.3069, 0.6034, 0.2471], ["O", 0.1809, 0.7707, 0.3194], ["O", 0.0906, 0.2938, 0.2572], ["Hf", 0.6414, 0.9997, 0.0825], ["Hf", 0.6913, 0.7311, 0.2551], ["O", 0.8195, 0.2565, 0.3938], ["Hf", 0.9018, 0.1469, 0.8415], ["O", 0.514, 0.418, 0.5335], ["O", 0.8074, 0.6956, 0.6659], ["Hf", 0.9609, 0.3129, 0.6133], ["O", 0.2654, 0.2217, 0.5514], ["O", 0.5918, 0.9125, 0.239], ["O", 0.8553, 0.6741, 0.2197], ["O", 0.0595, 0.5348, 0.237], ["La", 0.4011, 0.2526, 0.9402], ["La", 0.8691, 0.4703, 0.3613], ["O", 0.4437, 0.6019, 0.6307], ["O", 0.6864, 0.0455, 0.4301], ["O", 0.5654, 0.6443, 0.1661], ["O", 0.9412, 0.0338, 0.3261], ["O", 0.7637, 0.865, 0.1178], ["La", 0.1822, 0.9719, 0.999], ["O", 0.5317, 0.1841, 0.8153], ["O", 0.1467, 0.4909, 0.9634], ["La", 0.9336, 0.5865, 0.0782], ["Hf", 0.751, 0.3359, 0.0172], ["O", 0.5749, 0.3633, 0.9788], ["O", 0.2601, 0.224, 0.1031], ["O", 0.8299, 0.3145, 0.8661], ["O", 0.8289, 0.4345, 0.5765], ["O", 0.9883, 0.6429, 0.4236], ["O", 0.8169, 0.7789, 0.8808], ["O", 0.7393, 0.5337, 0.9877], ["O", 0.0284, 0.2162, 0.9464], ["O", 0.017, 0.1744, 0.5164], ["La", 0.4747, 0.4964, 0.3428], ["O", 0.5086, 0.1436, 0.5984], ["Hf", 0.4294, 0.0619, 0.7444], ["Hf", 0.5922, 0.8919, 0.416], ["O", 0.2955, 0.8037, 0.9779], ["Hf", 0.4744, 0.5616, 0.7932], ["O", 0.7041, 0.3981, 0.1746], ["Hf", 0.464, 0.7823, 0.9121], ["O", 0.4591, 0.1974, 0.3436], ["O", 0.687, 0.5636, 0.3661], ["O", 0.44, 0.4092, 0.1741], ["La", 0.2269, 0.4395, 0.1515], ["O", 0.2937, 0.0858, 0.8493], ["O", 0.3698, 0.41, 0.7959], ["La", 0.3354, 0.7768, 0.5875], ["O", 0.216, 0.6048, 0.5301], ["O", 0.0419, 0.1938, 0.7299], ["O", 0.7553, 0.8056, 0.3889], ["O", 0.4517, 0.59, 0.9665], ["O", 0.6036, 0.7061, 0.8235], ["O", 0.0541, 0.4042, 0.4786], ["O", 0.356, 0.7086, 0.7886], ["Hf", 0.888, 0.8868, 0.9859], ["O", 0.7574, 0.1692, 0.1076], ["O", 0.93, 0.3815, 0.0521], ["Hf", 0.0167, 0.3974, 0.8885], ["O", 0.1268, 0.7788, 0.6823], ["O", 0.0537, 0.4256, 0.7155], ["La", 0.1578, 0.6946, 0.8688], ["O", 0.4177, 0.9459, 0.4287], ["O", 0.5223, 0.8901, 0.0237], ["La", 0.3064, 0.422, 0.6043], ["O", 0.7726, 0.0281, 0.9351]]}, "run_times": ["r²SCAN and HSE06 on the channel's crystal in our DFT code (8 atoms): 46 s on 16 vCPUs (Intel Xeon).", "melt, quench and vibrations of the glass with PET-MAD, 6 runs (99 atoms): 818 to 2,254 s each on 4 vCPUs (AMD EPYC, Intel Xeon).", "r²SCAN relaxation of the glass in our DFT code, 6 runs (99 atoms): 129 to 934 s each on 16 vCPUs (AMD EPYC, Intel Xeon).", "levels of the glass in our DFT code, once with HSE06 and twice with dielectric-dependent PBE0, 6 runs (99 atoms): 466 to 1,230 s each on 16 vCPUs (AMD EPYC, Intel Xeon).", "melt and quench of the insulator on the channel with PET-MAD, 10 runs (221 atoms): 683 to 1,491 s each on 16 vCPUs (AMD EPYC, Intel Xeon).", "r²SCAN relaxation of the stack in our DFT code, 10 runs (221 atoms): 325 to 814 s each on 16 vCPUs (AMD EPYC, Intel Xeon)."]}